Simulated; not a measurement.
{"formula": "Bi2Te3", "space_group": "C2/m", "property": "point defect", "of": {"defect": "Pb on Bi's site", "site": ["Bi", "4i", 0.2319, 0, 0.6937]}, "method": {"name": "r²SCAN+rVV10 supercell at one k-point, searched from several starting structures in PBEsol, corrected for its size, and set against HSE06's band edges", "program": "VASP 6.6.1, with our DFT code for the band edges and the permittivity, and pydefect 0.10.1 for the correction", "known_error": "Twenty-four acceptors' levels were 0.26 eV from measured ones on average, and mostly too deep; formation energies were 0.5 eV off for Schottky and Frenkel pairs, nearly all in halides, and a like calculation of neutral oxygen vacancies was 0.8 eV off."}, "notes": ["Charges from +1 to −1 were calculated, in a supercell of 50 atoms whose images lie 10.2 Å apart. There, at one mean-value k-point, away from Γ, VASP relaxed eight defect structures with PBEsol, and then, with r²SCAN+rVV10, the best at each charge that the defect held. A relaxation stops, often at its first step in the second functional, once it is predicted to gain under 4 meV more in the first or 8 meV in the second, and that gain is counted. One that runs out of steps may have up to 50 meV left. The size correction (after Kumagai and Oba) uses a static permittivity of 20 to 104 by axis, from our DFT code's perturbation theory with r²SCAN. That functional gives this crystal a direct gap of only 0.52 eV, so the permittivity is a rough one, from a coarse k-mesh that avoids the points of high symmetry. Of two sites it is on the one that is lowest at a charge of −1, by 0.01 eV in PBEsol. Its other charges were started only there, and on another site its levels may differ.", "Spin–orbit coupling is left out, and could move a level in the 6p shell of Pb by half an eV or more, though hardly one in its 6s shell.", "Only the nearest neighbours are listed, so longer bonds may be left out.", "The remaining notes are on the crystal's structure and ground state.", "Without spin–orbit coupling, the gap in r²SCAN+rVV10 of a compound of Pb, Bi or Po can be far wider than the real one, as it is in PbTe and Bi₂Te₃.", "With spin–orbit coupling a gap in r²SCAN+rVV10 is usually too narrow, so it needn't be nearer the real one than the gap without."], "values": {"host_band_gap_eV": 0.54, "stable_charges": [1, -1], "transition_levels": [{"charges": "+1/-1", "above_valence_band_eV": 0.33, "below_conduction_band_eV": 0.21}], "formation_energy_with_fermi_level_at_valence_band_top_eV": {"+1": 0.85, "-1": 1.5}, "formation_energy_with_fermi_level_in_mid_gap_eV": 1.12, "growth_for_these_energies": {"favours_the_defect": "most", "chemical_potentials_from_elements_at_0_K_eV": {"Pb": -1.91, "Bi": -0.49}, "in_equilibrium_with": ["the phases into which the crystal would decompose, in its place", "solid BiTe₂ (structure by analogy)", "solid PbBi₆Te₁₀ from the Materials Project"]}}, "structure": {"cell": {"a": 15.743, "b": 4.322, "c": 10.221, "beta": 94.42}, "sites": [["Bi", "4i", 0.0225, 0, 0.2891], ["Bi", "4i", 0.2319, 0, 0.6937], ["Te", "4i", 0.1737, 0, 0.1364], ["Te", "4i", 0.3641, 0, 0.5049], ["Te", "4i", 0.4288, 0, 0.1387]], "relaxed_in": "r²SCAN+rVV10", "starting_structure": "a calculated one from the Materials Cloud three-dimensional crystals database, as copied in the data set Massive Atomic Diversity"}, "ground_state": {"method": "r²SCAN+rVV10", "program": "our DFT code", "energy_above_hull_meV_per_atom": 66, "magnetic_order": "none"}, "notes_on_the_results": {"notes": ["Aligned by the mean electrostatic potential, HSE06's valence-band top lies 0.17 eV below r²SCAN+rVV10's, and its conduction-band bottom 0.04 eV above r²SCAN+rVV10's, whose gap is 0.33 eV with the supercell's settings. Spin–orbit coupling is left out, and may narrow that gap by up to about 1 eV. Unless it is said below, a deep level stays put while those edges move, so its depth changes by that edge's shift.", "The level (+1/−1) takes more than one electron at once (negative U), and there the charge 0 lies 0.21 eV higher by a hydrogen-like estimate.", "At a charge of −1, it has 7 Te at 3.05 to 3.67 Å, where Bi had 7 Te at 2.95 to 3.83 Å. At a charge of +1, it has 7 Te at 3.15 to 3.76 Å, where Bi had 7 Te at 2.95 to 3.83 Å.", "These energies put the crystal 5 meV per atom above its competing phases of other formulas, which is within the functional's error, so it is taken as level with them, which narrows the chemical potentials' range or fixes them.", "The remaining notes are on the crystal's structure and ground state.", "The crystal lies 66 meV per atom above another structure of this formula, a measured one (COD 9012064) in space group R-3m."]}, "run_times": {"this_property": ["Our DFT code, r²SCAN single point, 2 runs (10 atoms): 9 s (36 k-points) and 16 s (120 k-points) on 4 vCPUs (AMD EPYC).", "Our DFT code, r²SCAN single point with band energies, 3 runs (10 atoms, 81 k-points): from 9 s (bands at 47 k-points) to 14 s (bands at 132 k-points) on 16 vCPUs, summing to 35 s.", "Our DFT code, r²SCAN single point with band energies, 2 runs (10 atoms): 14 s (60 k-points, bands at 4 k-points) and 16 s (81 k-points, bands at 20 k-points) on 4 vCPUs (AMD EPYC).", "Our DFT code, HSE06 single point with band energies (10 atoms, 60 k-points, bands at 8 k-points): 5.0 min on 16 vCPUs (Intel Xeon).", "Our DFT code, r²SCAN DFPT permittivity and Born charges with their ground state (10 atoms, 30 k-points): 2.4 min on 16 vCPUs (AMD EPYC).", "Our DFT code, r²SCAN DFPT Γ-point phonons with their ground state (10 atoms, 30 k-points): 7.5 min on 16 vCPUs (AMD EPYC).", "pydefect, finite-size charge corrections, 7 runs: 2 to 4 s each on 4 vCPUs (AMD EPYC), summing to 20 s.", "Its runs, timed or not, include those on the perfect crystal, and any on an element, but not those behind its hull of competing phases."]}}